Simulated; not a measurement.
{"series": "Loss of X from GaF2X as a radical, in the gas", "what_changes": "the ligand X", "about": "These values are gathered from the members' own records, and the series may have further members that aren't given here. A pair of members is compared in the methods that have both. The methods disagree on it if two put it in opposite orders, each by more than any stated margin, and it's otherwise too close to tell if one is within that margin. Signs are counted likewise. A percentage is null where the mean size is within the margin. Agreement between methods doesn't show that they're right.", "quantities": [{"quantity": "the reaction's enthalpy at 298 K, in kJ/mol", "methods_and_checks": ["Single points, in Gaussian bases, on PBE0-D3(BJ) structures, with shared vibrational and spin–orbit terms. CCSD(T) is in a triple-zeta basis, with MP2's correction to quadruple zeta. A member may never have been made. The check that follows covers only the members that are marked as within it. On 36 measured main-group bond enthalpies (nearly all to H, halogens or alkyls, and none of them to Ga or In), ωB97M-V is off by a mean of 10 kJ/mol (3.1%), and passes the marks that were set beforehand."], "members": [{"member": "GaHF2 (X = H)", "ωB97M-V": 334.8, "PBE0-D3(BJ)": 321.7, "r²SCAN-D4": 324.5, "ωB97M(2)": 334.6, "CCSD(T)": 342.6}, {"member": "GaMeF2 (X = Me)", "ωB97M-V": 325.9, "PBE0-D3(BJ)": 317.2, "r²SCAN-D4": 301.7, "ωB97M(2)": 328.0, "CCSD(T)": 331.5}, {"member": "GaF3 (X = F)", "ωB97M-V": 494.5, "PBE0-D3(BJ)": 483.6, "r²SCAN-D4": 491.0, "ωB97M(2)": 497.8, "CCSD(T)": 506.8}, {"member": "GaF2Cl (X = Cl)", "ωB97M-V": 399.3, "PBE0-D3(BJ)": 395.3, "r²SCAN-D4": 396.2, "ωB97M(2)": 399.8, "CCSD(T)": 403.7}, {"member": "GaF2(OH) (X = OH, hydroxo)", "ωB97M-V": 409.0, "PBE0-D3(BJ)": 399.1, "r²SCAN-D4": 398.4, "ωB97M(2)": 416.7, "CCSD(T)": 424.1}], "agreement": {"margin": 4.0, "all methods": {"on_each_member's_sign": {"agree": 5, "disagree": 0}, "on_each_pair's_order": {"agree": 9, "disagree": 0, "too_close_to_tell": 1}}, "PBE0-D3(BJ) against ωB97M-V": {"on_each_member's_sign": {"agree": 5, "disagree": 0}, "on_each_pair's_order": {"agree": 9, "disagree": 0, "too_close_to_tell": 1}, "mean_difference": -9.32, "mean_absolute_difference_as_percent_of_the_mean_size": 2.4, "mean_absolute_difference_in_changes_between_members_as_percent_of_their_mean_size": 5.0}, "r²SCAN-D4 against ωB97M-V": {"on_each_member's_sign": {"agree": 5, "disagree": 0}, "on_each_pair's_order": {"agree": 9, "disagree": 0, "too_close_to_tell": 1}, "mean_difference": -10.3, "mean_absolute_difference_as_percent_of_the_mean_size": 2.6, "mean_absolute_difference_in_changes_between_members_as_percent_of_their_mean_size": 12.0}, "ωB97M(2) against ωB97M-V": {"on_each_member's_sign": {"agree": 5, "disagree": 0}, "on_each_pair's_order": {"agree": 10, "disagree": 0}, "mean_difference": 2.68, "mean_absolute_difference_as_percent_of_the_mean_size": 0.7, "mean_absolute_difference_in_changes_between_members_as_percent_of_their_mean_size": 4.5}, "CCSD(T) against ωB97M-V": {"on_each_member's_sign": {"agree": 5, "disagree": 0}, "on_each_pair's_order": {"agree": 10, "disagree": 0}, "mean_difference": 9.04, "mean_absolute_difference_as_percent_of_the_mean_size": 2.3, "mean_absolute_difference_in_changes_between_members_as_percent_of_their_mean_size": 6.8}}}, {"quantity": "the length of the bond that breaks, in Å", "methods_and_checks": ["Relaxed in PBE0-D3(BJ), in the DFT code. On 33 measured gas-phase bond lengths, PBE0-D3(BJ) is off by a mean of 0.009 Å (0.5%), and passes the marks that were set beforehand."], "members": [{"member": "GaHF2 (X = H)", "PBE0-D3(BJ)": 1.519}, {"member": "GaMeF2 (X = Me)", "PBE0-D3(BJ)": 1.922}, {"member": "GaF3 (X = F)", "PBE0-D3(BJ)": 1.715}, {"member": "GaF2Cl (X = Cl)", "PBE0-D3(BJ)": 2.085}, {"member": "GaF2(OH) (X = OH, hydroxo)", "PBE0-D3(BJ)": 1.748}]}]}